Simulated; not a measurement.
{"formula": "GeSe", "space_group": "Pnma", "property": "a dopant's or impurity's charge states, levels and formation energy", "of": {"defect": "Sn on Ge's site"}, "series": ["Guests on Ge's site in GeSe (Pnma)", "Sn on Ge's site in different crystals"], "results": {"r²SCAN+rVV10": {"method": {"name": "r²SCAN+rVV10 supercell at one k-point, searched from several starting structures in PBEsol, corrected for its size, and set against HSE06's band edges, with the energies of the states that are stable or nearly so from a larger supercell of 96 atoms at four k-points", "program": "VASP 6.6.1 for the supercells and the alignment of the band edges, and our DFT code for the host's permittivities, gap in HSE06 and competing phases, with our own scripts for the search, the relaxations and the size correction", "known_error": "As it's run here, against 16 measured levels of s and p elements on a site (12 in Si or Ge), this method was 0.09 eV off on average, or 7% of the gap (34% at worst), where guessing mid-gap is 31% off. That passed our mark. It gave no value for 2 more. The tests of the method as it's run here weren't blind: the calculation, and our rules for which values count, were refined after results on those cases had been seen, though nothing was fitted to them. Formation energies were checked only for 8 interstitial 3d metals in Si, and were 0.43 eV (16%) from measured ones on average, and mostly too low.", "formation_energies": "They are VASP's, all lowered by 0.01 eV, which is our DFT code's difference from it on single points at a charge of 0, each with its own elements. That is because VASP's PAW files here are lighter."}, "values": {"host_band_gap_in_HSE06_eV": 1.36, "stable_charges": [0], "transition_levels": [], "formation_energy_with_fermi_level_at_valence_band_top_eV": {"0": 0.03}, "formation_energy_with_fermi_level_in_mid_gap_eV": 0.03, "growth_for_these_energies": {"favours_the_defect": "most", "chemical_potentials_from_elements_at_0_K_eV": {"Sn": -0.51, "Ge": 0.0}, "in_equilibrium_with": ["the phases into which the crystal would decompose, in its place", "elemental Ge", "solid GeSe₂ from the Materials Project", "solid SnSe from the Materials Project"]}}, "bader_charges": {"method": "Bader's partition of r²SCAN+rVV10's density in our DFT code, on VASP's structures and spins, in units of e. They are usually much smaller than formal charges.", "by_the_cell's_charge": {"0": {"guest": 0.91, "atom_that_it_replaces": 0.69, "nearest_neighbours": [{"element": "Ge", "count": 1, "mean_charge": 0.67, "in_the_perfect_crystal": 0.69}, {"element": "Se", "count": 3, "mean_charge": -0.74, "in_the_perfect_crystal": -0.69}]}}}, "second_code": {"method": "Our DFT code repeated the stable states in r²SCAN+rVV10 as single points on VASP's structures and spins, with its own PAW files and its own energies of the elements. It then searched each for a lower electronic state, with the spin free and the atoms held. The structures, the band edges, any change in a larger supercell and any hydrogen-like estimate are taken from the first calculation, so those aren't checked.", "formation_energy_from_the_elements_in_mid_gap": {"VASP_eV": -0.47, "dft_eV": -0.48, "difference_as_percent": -3.0}, "search_by_charge": {"0": "It found no state more than 0.05 eV lower."}}}, "HSE06": {"method": {"name": "HSE06 supercell at one k-point, with the atoms relaxed from where r²SCAN+rVV10 left them after a search in PBEsol, and corrected for its size, with r²SCAN+rVV10's changes of energy in a larger supercell of 96 atoms at four k-points", "program": "Our DFT code, after the semilocal runs in VASP 6.6.1, with our own scripts for the search, the relaxations and the size correction", "known_error": "As it's run here, against 18 measured levels of s and p elements on a site (13 in Si or Ge), this method was 0.08 eV off on average, or 9% of the gap (36% at worst), and mostly too high, where guessing mid-gap is 32% off. That passed our mark. The tests of the method as it's run here weren't blind: the calculation, and our rules for which values count, were refined after results on those cases had been seen, though nothing was fitted to them."}, "values": {"host_band_gap_eV": 1.37, "stable_charges": [0], "transition_levels": []}}, "DD-RSH-CAM": {"method": {"name": "DD-RSH-CAM supercell at one k-point, with the atoms relaxed from where r²SCAN+rVV10 left them after a search in PBEsol, and corrected for its size, with r²SCAN+rVV10's changes of energy in a larger supercell of 96 atoms at four k-points", "program": "Our DFT code, after the semilocal runs in VASP 6.6.1, with our own scripts for the search, the relaxations and the size correction", "known_error": "As it's run here, against 16 measured levels of s and p elements on a site (13 in Si or Ge), this method was 0.10 eV off on average, or 10% of the gap (42% at worst), and mostly too high, where guessing mid-gap is 31% off. That passed our mark. It gave no value for 2 more. The tests of the method as it's run here weren't blind: the calculation, and our rules for which values count, were refined after results on those cases had been seen, though nothing was fitted to them."}, "values": {"host_band_gap_eV": 1.31, "stable_charges": [0], "transition_levels": []}}}, "formation_energy_from_the_elements_in_mid_gap": {"about": "The guest comes from its element at 0 K, and any atom that it replaces returns to its own, so no compound limits their chemical potentials. The Fermi level is in the middle of HSE06's gap, and each method has its own lowest charge there. The elements have r²SCAN's structures and magnetic orders in each method, but for weak moments and moves worth under 0.05 eV, and any change that r²SCAN found in a larger supercell is added in each. Unless it's noted otherwise, the r²SCAN and rev-vdW-DF2 values are VASP's, shifted by our DFT code's difference from it on single points in r²SCAN. The HSE06 value comes from the same code and supercells as its levels, with no dispersion forces. The rev-vdW-DF2 value comes from single points in VASP on r²SCAN's structures and spins, at each charge within 0.5 eV of the lowest in r²SCAN. HSE06's and rev-vdW-DF2's formation energies haven't been checked against measurements.", "r²SCAN+rVV10": {"program": "VASP, shifted towards our DFT code", "charge": 0, "energy_eV": -0.48}, "HSE06": {"program": "our DFT code", "charge": 0, "energy_eV": -0.39, "by_charge_with_fermi_level_at_valence_band_top_eV": {"0": -0.39}}, "rev-vdW-DF2": {"program": "VASP, shifted towards our DFT code", "charge": 0, "energy_eV": -0.34}, "agreement": {"on_the_sign": "they agree", "spread_eV": 0.14, "spread_as_percent_of_the_mean_size": 35}}, "explaining_quantities": {"about": "These are for the first supercell, and the charges that came out stable, except those whose energy is only an estimate. Each functional relaxes from the last one's structure, and stops once it's predicted to gain under 8 meV more (16 in r²SCAN, after its first step), so distances may be a few hundredths of an Å off its own minimum, or still the last one's. One k-point can split bonds that should be equal, by as much as 6% for a soft centre in a narrow gap, and so a splitting of that size doesn't show a real distortion. A guest's move off its site may be false too. Orbitals are Kohn–Sham ones at the supercell's one k-point, which misses the band edges, and count from that functional's own valence-band top with no correction for the cell's charge, so they aren't transition levels. The nearest atoms needn't all be bonded.", "host_band_edges_on_r²SCAN+rVV10's_structure_with_the_mean_potentials_aligned": {"r²SCAN+rVV10": {"valence_band_top_eV": 0.0, "conduction_band_bottom_eV": 1.02}, "HSE06": {"valence_band_top_eV": -0.15, "conduction_band_bottom_eV": 1.21}}, "host_static_permittivity_in_r²SCAN_principal_values": [16.9, 17.6, 22.3], "r²SCAN+rVV10": {"moments_and_shares": "within VASP's atomic spheres", "nearest_atoms_of_the_replaced_atom_Å": {"Se": [2.54, 2.55, 2.56]}, "by_charge": {"0": {"no_atom_moved_in_this_functional": true, "nearest_atoms_Å": {"Se": [2.74, 2.75], "Ge": [3.31, 3.32]}, "guest_off_its_site_Å": 0.19, "largest_move_of_a_host_atom_Å": 0.1, "the_cell's_moment_μB": 0, "highest_filled_orbital": {"eV": -0.15, "percent_on_the_guest": 2}, "lowest_empty_orbital": {"eV": 1.39, "percent_on_the_guest": 4}}}}, "HSE06": {"moments_and_shares": "Hirshfeld's and Voronoi's, in our DFT code", "nearest_atoms_of_the_replaced_atom_Å": {"Se": [2.53, 2.55, 2.56]}, "by_charge": {"0": {"nearest_atoms_Å": {"Se": [2.74, 2.74], "Ge": [3.3, 3.33]}, "guest_off_its_site_Å": 0.19, "largest_move_of_a_host_atom_Å": 0.11, "the_cell's_moment_μB": 0, "highest_filled_orbital": {"eV": -0.15, "percent_on_the_guest": 2}, "lowest_empty_orbital": {"eV": 1.73, "percent_on_the_guest": 3}}}}, "DD-RSH-CAM": {"moments_and_shares": "Hirshfeld's and Voronoi's, in our DFT code", "nearest_atoms_of_the_replaced_atom_Å": {"Se": [2.54, 2.56, 2.56]}, "by_charge": {"0": {"nearest_atoms_Å": {"Se": [2.75, 2.75], "Ge": [3.29, 3.32]}, "guest_off_its_site_Å": 0.2, "largest_move_of_a_host_atom_Å": 0.11, "the_cell's_moment_μB": 0, "highest_filled_orbital": {"eV": -0.13, "percent_on_the_guest": 2}, "lowest_empty_orbital": {"eV": 1.68, "percent_on_the_guest": 3}}}}}, "structure": {"host": {"relaxed_in": "r²SCAN+rVV10", "relaxed_by": "our DFT code", "cell": {"a": 10.967, "b": 3.797, "c": 4.549}, "sites": [["Ge", "4c", 0.1245, 0.25, 0.1161], ["Se", "4c", 0.3517, 0.25, 0.9891]], "starting_structure": "a measured one from the Crystallography Open Database"}, "defect_in_r²SCAN+rVV10": {"supercell_vectors_Å": [[0.0, -3.797, -9.098], [0.0, -11.391, 0.0], [-10.967, 0.0, -4.549]], "the_16_nearest_atoms_from_the_guest_by_charge_Å": {"0": [["Se", 0.51, -1.96, 1.82], ["Se", 2.69, 0.03, -0.5], ["Se", 0.51, 1.98, 1.83], ["Ge", -2.53, -1.92, -0.94], ["Ge", -2.56, 1.9, -0.94], ["Se", 0.54, 1.91, -2.79], ["Se", 0.53, -1.89, -2.81], ["Se", -2.84, -0.03, 1.96], ["Ge", 0.17, -3.81, 0.11], ["Ge", 0.19, 3.82, 0.12], ["Se", -2.85, -0.02, -2.61], ["Ge", 3.01, -1.86, -2.17], ["Ge", 3.02, 1.95, -2.17], ["Ge", 2.99, -1.87, 2.39], ["Ge", 2.99, 1.95, 2.39], ["Ge", 0.2, 0.01, -4.48]]}}}, "notes": {"on all the methods": ["Charges from +2 to −2 were calculated, in a supercell of 48 atoms whose images lie 9.9 Å apart. There, at one mean-value k-point, away from Γ, VASP relaxed 23 defect structures with PBEsol, and then, with r²SCAN+rVV10, the best at each charge that the defect held. A relaxation stops, often at its first step in the second functional, once it is predicted to gain under 4 meV more in the first or 8 meV in the second (16 after its first step), and that gain is counted. One that runs out of steps may have up to 50 meV left. The size correction (after Kumagai and Oba) uses a static permittivity of 17 to 22 by axis. Of the structures in PBEsol, 4 began from random distortions, at a charge of 0. Where PBEsol left other forms near the best there, the lowest few were relaxed in r²SCAN+rVV10 too. That stage found no clearly lower state that is counted.", "An electron that might trap itself beside it wasn't sought.", "Only the nearest neighbours are listed, so longer bonds may be left out.", "Every value leaves out spin–orbit coupling, which in r²SCAN+rVV10 narrows the host's gap by 0.02 eV (2%).", "The host was relaxed with its symmetry kept. On a coarser k-mesh that both codes took, VASP's gap with the supercell's PAW files differs from our DFT code's in HSE06 by −0.004 eV (−0.3%), and in DD-RSH-CAM by +0.037 eV (+2.8%).", "DD-RSH-CAM's share of exact exchange comes from the electronic permittivity in r²SCAN, and wasn't made self-consistent. Fitted to the screening in the random-phase approximation on r²SCAN's bands, its inverse range is 1.23 Å⁻¹.", "The search can still miss a lower structure. In 91 settled defects of a random sample, twelve further random starting structures at each charge that they held lowered the least energy at some Fermi level by over 0.1 eV in 11, in r²SCAN's first supercell. The median of those falls was 0.4 eV (17% of the gap), and the largest 1.9 eV. Counting unstable charges too, 27 of 424 states fell by over 0.1 eV. This record's values include no such further random structures.", "To scale any error here, 0.1 eV is 7.4% of this crystal's gap in HSE06. The tests and other runs of ours that the methods' notes cite mostly used earlier builds of the programs."], "on r²SCAN+rVV10": ["Aligned by the mean electrostatic potential, HSE06's valence-band top lies 0.15 eV below r²SCAN+rVV10's, and its conduction-band bottom 0.19 eV above r²SCAN+rVV10's, whose gap is 1.02 eV with the supercell's settings. Unless it is said below, a deep level stays put while those edges move, so its depth changes by that edge's shift.", "With r²SCAN+rVV10, VASP also relaxed the states that are stable or nearly so in a larger supercell, of 96 atoms whose images lie 14.2 Å apart, and corrected them likewise. That changed their energies by −0.03 eV at 0. In that cell they and the perfect crystal were last relaxed with four k-points in place of one, which by itself changed their energies by up to 0.01 eV. The results include those changes, while the structures are the first cell's. Any other charge takes the change of the nearest one that was repeated. Counting from the valence-band top, the first cell alone gave no level in the gap.", "The defect is neutral at every Fermi level, with no level in the gap.", "These energies put the crystal 12 meV per atom above its competing phases of other formulas, which is within the functional's error, so it is taken as level with them, which narrows the chemical potentials' range or fixes them.", "The chemical potentials rest on energies at 0 K in r²SCAN+rVV10, by our DFT code, of the elements, the host and any competing phases, each relaxed within its symmetry and searched for lower magnetic states in small cells. Those phases were picked from lists of known and predicted crystals by earlier calculations and learned potentials' estimates, so one may have been missed. Unmeasured cells that seem to be only the host with a little of the guest weren't counted."], "on HSE06": ["Our DFT code then relaxed the perfect cell and one of the defect's structures in HSE06, on the same lattice but without dispersion forces. The perfect cell's atoms moved by up to 0.01 Å, which gained 0.01 eV, and the defect's structures were given the same moves beforehand. The valence-band top and the gap of 1.37 eV are HSE06's by our DFT code for the crystal's own cell, whose atoms were relaxed likewise, but on a k-mesh and with its symmetry kept. That widened the gap by 0.01 eV.", "At each structure's end our DFT code searched for a lower electronic state, with the net spin free. The atoms were held in that search, so it can miss a state that is lower only once they have moved. For the states that count it found none more than 0.03 eV lower.", "With r²SCAN+rVV10, VASP also relaxed the states that are stable or nearly so in a larger supercell, of 96 atoms whose images lie 14.2 Å apart, and corrected them likewise. That changed their energies by −0.03 eV at 0. In that cell they and the perfect crystal were last relaxed with four k-points in place of one, which by itself changed their energies by up to 0.01 eV. HSE06 wasn't run in that cell, and its energies at those charges are given the same changes. Any other charge takes the change of the nearest one that was repeated.", "The defect is neutral at every Fermi level, with no level found in the gap. No positive state was found to be stable in the gap. No negative state was found to be stable in the gap.", "Counting from the valence-band top, the study from r²SCAN+rVV10's energies, in HSE06's gap of 1.36 eV on r²SCAN's structure, has no level in the gap.", "At a charge of 0, it has 3 Se at 2.74 Å and 1 Ge at 3.30 Å, where Ge had 3 Se at 2.55 Å and 1 Ge at 3.50 Å.", "The defect's own relaxation in HSE06 gained 0.01 eV at 0."], "on DD-RSH-CAM": ["Our DFT code then relaxed the perfect cell and one of the defect's structures in DD-RSH-CAM, on the same lattice but without dispersion forces. The perfect cell's atoms moved by up to 0.01 Å, which gained 0.00 eV, and the defect's structures were given the same moves beforehand. The valence-band top and the gap of 1.31 eV are DD-RSH-CAM's by our DFT code for the crystal's own cell, whose atoms were relaxed likewise, but on a k-mesh and with its symmetry kept. That hardly changed the gap. DD-RSH-CAM's share of exact exchange falls from 100% at short range to 8% at long range, which is the inverse of the crystal's electronic permittivity, and is half way between at 0.4 Å.", "At each structure's end our DFT code searched for a lower electronic state, with the net spin free. The atoms were held in that search, so it can miss a state that is lower only once they have moved. For the states that count it found none more than 0.03 eV lower.", "With r²SCAN+rVV10, VASP also relaxed the states that are stable or nearly so in a larger supercell, of 96 atoms whose images lie 14.2 Å apart, and corrected them likewise. That changed their energies by −0.03 eV at 0. In that cell they and the perfect crystal were last relaxed with four k-points in place of one, which by itself changed their energies by up to 0.01 eV. DD-RSH-CAM wasn't run in that cell, and its energies at those charges are given the same changes. Any other charge takes the change of the nearest one that was repeated.", "The defect is neutral at every Fermi level, with no level found in the gap. No positive state was found to be stable in the gap. No negative state was found to be stable in the gap.", "Counting from the valence-band top, the study from r²SCAN+rVV10's energies, in HSE06's gap of 1.4 eV, has no level in the gap.", "At a charge of 0, it has 3 Se at 2.74 Å and 2 Ge at 3.29 to 3.32 Å, where Ge had 3 Se at 2.56 Å and 2 Ge at 3.49 Å.", "The defect's own relaxation in DD-RSH-CAM gained 0.01 eV at 0."]}, "run_times": ["HSE06 single point, with a search for lower states, in our DFT code (48 atoms): 141 s on 8 vCPUs (AMD EPYC).", "HSE06 relaxation, with a search for lower states, in our DFT code, 2 runs (48 atoms): 84 to 165 s each on 8 vCPUs (AMD EPYC).", "HSE06 band edges of the host in our DFT code (8 atoms): 8 s on 16 vCPUs (AMD EPYC).", "HSE06 relaxation of the host's own cell in our DFT code (8 atoms): 38 s on 8 vCPUs (Intel Xeon).", "HSE06 band edges of the host in our DFT code (8 atoms): 20 s on 8 vCPUs (AMD EPYC).", "DD-RSH-CAM single point, with a search for lower states, in our DFT code (48 atoms): 209 s on 8 vCPUs (AMD EPYC).", "DD-RSH-CAM relaxation, with a search for lower states, in our DFT code, 2 runs (48 atoms): 121 to 254 s each on 8 vCPUs (AMD EPYC).", "DD-RSH-CAM band edges of the host in our DFT code (8 atoms): 10 s on 16 vCPUs (AMD EPYC).", "DD-RSH-CAM relaxation of the host's own cell in our DFT code (8 atoms): 96 s on 8 vCPUs (Intel Xeon).", "DD-RSH-CAM band edges of the host in our DFT code (8 atoms): 53 s on 8 vCPUs (Intel Xeon).", "HSE06 single point of a reference in our DFT code, 2 runs (2 atoms): 12 to 16 s each on 8 vCPUs (AMD EPYC).", "r²SCAN+rVV10 single point, with a search for lower states, in our DFT code, 2 runs (48 atoms): 36 to 56 s each on 8 vCPUs (AMD EPYC, Intel Xeon).", "r²SCAN+rVV10 single point of a reference in our DFT code, 2 runs (2 atoms): 3 to 5 s each on 8 vCPUs (AMD EPYC, Intel Xeon)."]}